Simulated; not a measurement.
{"formula": "Ti2S3", "space_group": "C2/m", "property": "Bader charges", "method": {"name": "r²SCAN, with Bader's analysis of the density", "program": "our DFT code", "known_error": "In our tests on over 100 crystals, our DFT code's and VASP's mean charges of an element differed by 0.01 e in the median, and by about 0.3 e at most, in perchlorates, where our DFT code's match a calculation with all the electrons."}, "notes": ["A Bader charge is not an oxidation state: in a salt it's usually smaller, and in an alloy it also counts how the atoms share the space.", "Our own script averages the atoms' charges, and gives any maximum of the density on a bond between two like atoms of a non-metal or metalloid to those atoms.", "Electrons between the atoms, as in an electride, count as an atom's unless the density has a maximum there.", "The remaining notes are on the crystal's structure and ground state.", "The crystal lies 22 meV per atom above another structure of this formula, one built by analogy with a form of Hf₂Se₃, in space group Cc."], "caution": "The crystal's structure or ground state is in some doubt; see the notes after the results.", "structure": {"cell": {"a": 5.955, "b": 10.313, "c": 6.026, "beta": 109.14}, "sites": [["Ti", "2a", 0, 0, 0], ["Ti", "2d", 0, 0.5, 0.5], ["Ti", "4g", 0, 0.3257, 0], ["S", "4i", 0.2526, 0, 0.7553], ["S", "8j", 0.2498, 0.333, 0.7437]], "relaxed_in": "r²SCAN", "starting_structure": "a calculated one from the Materials Project"}, "values": {"mean_charges_e": {"Ti": 1.72, "S": -1.15}, "mean_basin_volumes_Å3": {"Ti": 9.2, "S": 23.0}}, "ground_state": {"method": "r²SCAN", "program": "our DFT code", "energy_above_hull_meV_per_atom": 22, "magnetic_order": "antiferromagnetic", "kind_of_order_is_decided_in_this_method": false}, "notes_on_the_results": {"notes": ["The remaining notes are on the crystal's structure and ground state.", "The magnetic order is undecided, since the lowest states are too close to rank with confidence. Only some starts reach its moments, and DFT often gives such a metal moments that the real one lacks, so this one's may not be real."]}, "run_times": {"this_property": ["Our DFT code, r²SCAN single point with Bader charges (20 atoms, 324 k-points, spin-polarised): 59 s on 16 vCPUs (AMD EPYC)."]}}